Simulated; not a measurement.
{"formula": "Cs4P2Se9", "space_group": "C2/c", "property": "electric field gradients and quadrupole couplings", "method": {"name": "r²SCAN+rVV10", "program": "dft", "known_error": "In our tests on 74 crystals, 83 quadrupole couplings of various elements lay typically 10% from the measured ones, and within 25% four times in five, though small ones can be far off."}, "notes": ["The gradients are for atoms at rest. Vzz is the tensor's principal value of largest size. A coupling is the size of eQVzz/h, for the isotope's tabulated quadrupole moment Q (Stone, IAEA, INDC(NDS)-0833, 2021). A site's number counts its element's sites in the structure's order.", "The remaining notes are on the crystal's structure and ground state.", "The gap in r²SCAN+rVV10 is typically 20 to 30% too narrow, by our tests."], "caution": "Some of these results are doubtful; see the notes after them.", "structure": {"cell": {"a": 10.09, "b": 10.568, "c": 19.512, "beta": 93.48}, "sites": [["Cs", "8f", 0.034, 0.2511, 0.4756], ["Cs", "8f", 0.1599, 0.096, 0.8281], ["P", "8f", 0.2399, 0.0073, 0.6224], ["Se", "4e", 0, 0.4043, 0.25], ["Se", "8f", 0.0323, 0.4738, 0.8503], ["Se", "8f", 0.1281, 0.1242, 0.1811], ["Se", "8f", 0.1931, 0.2018, 0.646], ["Se", "8f", 0.2495, 0.4636, 0.9869]], "relaxed_in": "r²SCAN+rVV10", "starting_structure": "a calculated one from the Materials Project"}, "values": {"sites": {"Cs1": {"Vzz_1e21_V_per_m2": -2.5, "asymmetry": 0.84, "Vzz_axis": "at 28° to its shortest bond (to Se)", "isotope": "133Cs", "quadrupole_coupling_size_MHz": 0.208, "highest_NQR_line_MHz": 0.041}, "Cs2": {"Vzz_1e21_V_per_m2": -6.27, "asymmetry": 0.93, "Vzz_axis": "towards a neighbouring Se", "isotope": "133Cs", "quadrupole_coupling_size_MHz": 0.52, "highest_NQR_line_MHz": 0.101}, "P": {"Vzz_1e21_V_per_m2": 3.44, "asymmetry": 0.44}, "Se1": {"Vzz_1e21_V_per_m2": -59.6, "asymmetry": 0.44}, "Se2": {"Vzz_1e21_V_per_m2": -50.0, "asymmetry": 0.68}, "Se3": {"Vzz_1e21_V_per_m2": 48.7, "asymmetry": 0.13}, "Se4": {"Vzz_1e21_V_per_m2": 47.7, "asymmetry": 0.16}, "Se5": {"Vzz_1e21_V_per_m2": 45.3, "asymmetry": 0.21}}}, "ground_state": {"method": "r²SCAN+rVV10", "program": "dft", "energy_above_hull_meV_per_atom": 0, "magnetic_order": "none"}, "notes_on_the_results": {"notes": ["Where the asymmetry is near 1, Vzz's sign and axis say little."]}, "run_times": {"this_property": ["r²SCAN+rVV10 single point with electric field gradients (30 atoms, 48 k-points): 39 s on 16 vCPUs (AMD EPYC)."]}}